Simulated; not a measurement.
{"formula": "SrPa2Se5", "space_group": "I4/mcm", "property": "plasma frequency and Fermi velocity", "method": {"name": "r²SCAN+rVV10", "program": "The DFT code and BoltzTraP2 26.3.1", "known_error": "In our tests on 28 metals, its plasma frequencies missed the measured ones by 13% in the median and were mostly too high, most of all in the magnets Fe and FeSn, at 1.7 and 2.6 times the measured."}, "notes": ["BoltzTraP2 interpolated the bands from 148 irreducible k-points. The sums over the Fermi surface are at 300 K, without spin–orbit coupling. The plasma frequency is Drude's, unscreened. All electrons are taken to have one mean free path λ, which isn't calculated. Correlations that make electrons heavier are left out.", "In reality an actinide's 5f bands are much changed by spin–orbit coupling and by correlation, which are left out, so these figures are only a rough guide wherever those bands reach the Fermi level.", "These are the figures of the magnetic order that is given, and can change much with that order.", "The remaining notes are on the crystal's structure and ground state.", "Few compounds of Pa have been made, so a missing competing phase is likelier than usual.", "A partly filled 5f shell has several states in r²SCAN, and a calculation can end in one that is up to 0.1 eV per atom above the lowest, with another gap and another ranking of the magnetic orders.", "r²SCAN puts the filled 5f levels of protactinium too high and the empty ones too low, which can close a gap, and then makes its magnetic order unreliable.", "r²SCAN+rVV10 can give a metal moments that are too large, or that the real one lacks, and can choose the wrong order."], "caution": "The crystal's structure or ground state is in some doubt; see the notes after the results.", "structure": {"cell": {"a": 7.783, "c": 13.569}, "sites": [["Sr", "4a", 0, 0, 0.25], ["Pa", "8h", 0.1547, 0.6547, 0], ["Se", "4c", 0, 0, 0], ["Se", "16l", 0.1507, 0.6507, 0.3622]], "relaxed_in": "r²SCAN+rVV10", "starting_structure": "a calculated one from the Open Quantum Materials Database"}, "values": {"plasma_frequency_eV": 0.7, "rms_fermi_velocity_1e5_m_per_s": 1.14, "resistivity_times_mean_free_path_1e-16_ohm_m2": 119, "lowest_plasma_frequency_eV": 0.45, "highest_plasma_frequency_eV": 0.79, "resistivity_times_mean_free_path_along_best_axis_1e-16_ohm_m2": 93.8, "resistivity_times_mean_free_path_along_worst_axis_1e-16_ohm_m2": 260, "spin_polarisation_of_current_percent": 100}, "ground_state": {"method": "r²SCAN+rVV10", "program": "dft", "energy_above_hull_meV_per_atom": 20, "magnetic_order": "ferromagnetic", "kind_of_order_is_decided_in_this_method": false}, "notes_on_the_results": {"notes": ["The plasma frequency is 0.79 eV in the ab plane and 0.45 along c, with a root mean square of 0.70.", "The resistivity times λ is 93.8 × 10⁻¹⁶ Ω m² in the ab plane and 260 along c, with a harmonic mean of 119.", "The mean plasma frequency is 0.70 eV for the majority spin and 0.01 eV for the minority spin, which add in squares. In these sums the two spins have 0.37 and 0.00 states per eV and atom. With one relaxation time, the current's spin polarisation is 100%, in favour of the majority spin.", "The remaining notes are on the crystal's structure and ground state.", "The crystal lies 20 meV per atom above another structure of this formula, one built by analogy with a form of SrTh₂Se₅, in space group P2_1/c.", "The ground state's moments on protactinium are the spins alone, without the orbital moments that spin–orbit coupling brings. The real moments on protactinium, and their order, may be quite different, or they may vanish.", "The magnetic order is undecided, since the lowest states are too close to rank with confidence.", "Spin–orbit coupling takes the ground state's density of states at the Fermi level from 0.41 to 0.74 per eV per atom. So large a change may come from a sharp peak, and is then unreliable."]}, "run_times": {"this_property": ["r²SCAN+rVV10 single point with band energies, 5 runs (16 atoms, 256 k-points, spin-polarised): from 67 s (bands at 27 k-points) to 4.2 min (bands at 320 k-points) on 16 vCPUs (Intel Xeon), summing to 13 min.", "BoltzTraP2, band interpolation and Boltzmann transport, 3 runs (16 atoms, 11 bands): from 2 s (27 irreducible k-points) to 2 s (148 irreducible k-points) on 4 vCPUs (AMD EPYC), summing to 6 s.", "Together these used 3.5 vCPU-hours."]}}